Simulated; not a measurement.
{"formula": "CsLiOsCl6", "space_group": "P312", "property": "Bader charges", "method": {"name": "r²SCAN+rVV10, with Bader's analysis of the density", "program": "our DFT code", "known_error": "In our tests on over 100 crystals, our DFT code's and VASP's mean charges of an element differed by 0.01 e in the median, and by about 0.3 e at most, in perchlorates, where our DFT code's match a calculation with all the electrons."}, "notes": ["A Bader charge is not an oxidation state: in a salt it's usually smaller, and in an alloy it also counts how the atoms share the space.", "Our own script averages the atoms' charges, and gives any maximum of the density on a bond between two like atoms of a non-metal or metalloid to those atoms.", "The values leave out spin–orbit coupling.", "The remaining notes are on the crystal's structure and ground state.", "Without a U, the gap in r²SCAN+rVV10 of a compound with moments on an open d shell can be several times too narrow.", "The magnetic orders were compared without spin–orbit coupling, which is strong on Os, and can change which is lowest.", "r²SCAN+rVV10 can choose the wrong magnetic order, or give one to a crystal that really has none."], "caution": "The crystal's structure or ground state is in some doubt; see the notes after the results.", "structure": {"cell": {"a": 6.304, "c": 7.759}, "sites": [["Cs", "1a", 0, 0, 0], ["Li", "1d", "1/3", "2/3", 0.5], ["Os", "1f", "2/3", "1/3", 0.5], ["Cl", "6l", 0.3751, 0.0212, 0.6748]], "relaxed_in": "r²SCAN+rVV10", "starting_structure": "a calculated one from the Alexandria database"}, "values": {"mean_charges_e": {"Cs": 0.9, "Li": 0.91, "Os": 1.54, "Cl": -0.56}, "mean_basin_volumes_Å3": {"Cs": 38.6, "Li": 3.5, "Os": 13.8, "Cl": 30.4}}, "ground_state": {"method": "r²SCAN+rVV10", "program": "our DFT code", "energy_above_hull_meV_per_atom": 70, "magnetic_order": "ferromagnetic", "kind_of_order_is_decided_in_this_method": false}, "notes_on_the_results": {"notes": ["The basins leave out 11% of the cell, where the density is under 0.001 electrons per bohr³.", "The remaining notes are on the crystal's structure and ground state.", "The magnetic order is undecided, since the lowest states are too close to rank with confidence.", "By the formula's charges, its Os has four 5d electrons, and in an octahedron spin–orbit coupling usually leaves such an ion with no moment (J = 0). So the real crystal may well have no moments on Os, and no order of them. In our tests K₂OsBr₆ and Ba₂YIrO₆ kept their moments even with the coupling, though both are really non-magnetic (Warzanowski et al., doi:10.1103/PhysRevB.108.125120, 2023; and Hammerath et al., arXiv:1707.06027, 2017)."]}, "run_times": {"this_property": ["Our DFT code, r²SCAN+rVV10 single point with Bader charges (9 atoms, 192 k-points, spin-polarised): 11 s on 16 vCPUs (AMD EPYC)."]}}